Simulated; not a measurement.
{"formula": "Mg5Ga3", "space_group": "Fmmm", "property": "optical response and colour of a metal", "method": {"name": "r²SCAN", "program": "dft", "known_error": "In our tests on 21 metals, its reflectance near 633 nm missed the measured one by 4 percentage points in the median, but by 19 to 28 in copper, TiN and AuAl₂, and in an earlier test by 38 in VN."}, "notes": ["The spectrum is that of independent particles, without local fields or spin–orbit coupling. The free electrons' damping isn't calculated, but taken as 0.1 eV. The transitions between bands are smeared by 0.1 eV, and their lifetimes, which would smooth peaks and dips, are left out.", "A reflectance is a flat surface's at normal incidence, and the colour is that of its mirror reflection in daylight. They and ε are means over polarisations. The film is free-standing and has that mean ε, and the sunlight is AM1.5G. The sphere is far smaller than the wavelength, and a value for a range is a mean over photon energy. The dip is the lowest clear local minimum from 390 to 750 nm, and its place is only rough.", "The lowest plasmon is taken as the first energy at which ε₁ rises through zero with an ε₂ under 2, or under 5 if that zero is sharp. The strongest peak of energy loss can lie far higher. Over 8 eV ε₁ often grazes zero, so the plasmon can be many eV wide, and another zero could have counted. Its energy hasn't been tested against measurement."], "values": {"unscreened_plasma_energy_of_free_electrons_eV": 7.61, "least_unscreened_plasma_energy_over_polarisations_eV": 6.92, "polarisation_of_plasmon_and_onset": "along a", "lowest_plasmon_eV": 12.66, "interband_onset_eV": null, "reflectance_percent": {"450 nm": 82, "550 nm": 80, "633 nm": 77, "650 nm": 78}, "permittivity_at_633_nm": {"ε1": -26, "ε2": 27}, "dip_in_reflectance": {"wavelength_nm": 740, "reflectance_percent": 76}, "interband_ε2": {"0.5 eV": 93, "0.75 eV": 79, "1 eV": 42, "1.25 eV": 35, "1.5 eV": 33, "2 eV": 26, "3 eV": 8.7, "5 eV": 1.5}, "plasmonic_quality_−ε1/ε2_at_633_nm": 0.93, "colour_CIELAB": {"L*": 91, "a*": -1, "b*": -2, "C*": 2}, "sunlight_absorbed_by_an_opaque_piece_percent": 18, "daylight_through_a_10_nm_film_percent": 13, "width_of_hyperbolic_range_eV": 0.0, "absorption_of_a_small_sphere_in_water_um2_per_um3": {"400 to 700 nm": 6.7, "700 to 1350 nm": 2.3}, "mean_interband_ε2_from_800_to_2500_nm": 53}, "structure": {"cell": {"a": 6.098, "b": 8.25, "c": 12.305}, "sites": [["Mg", "4a", 0, 0, 0], ["Mg", "16j", 0.25, 0.25, 0.129], ["Ga", "4b", 0, 0, 0.5], ["Ga", "8i", 0, 0, 0.2435]], "relaxed_in": "r²SCAN", "starting_structure": "a calculated one from the Alexandria database"}, "ground_state": {"method": "r²SCAN", "program": "dft", "energy_above_hull_meV_per_atom": 67, "magnetic_order": "none"}, "notes_on_the_results": {"notes": ["The free electrons' plasma energy is 7.61 eV (8.1 along a, 7.8 along b and 6.9 along c). The plasmon is given for light polarised along a, where the crystal conducts best. With the transitions between bands, the lowest plasmon lies at 12.66 eV, where that polarisation's ε₁ rises through zero and ε₂, with the free electrons' part, is 0.09.", "For light polarised along a, the ε₂ of the transitions between bands is already over 1 at 0.3 eV, the lowest energy that is looked at, so no onset is given. A clear window, in which it stays under 1 just above the plasmon, is looked for only where the plasmon lies under 5 eV.", "At 633 nm, by axis, ε is −26 + 24i along a, −17 + 30i along b and −34 + 29i along c. Depending on the polarisation, it reflects 79% along a, 71% along b and 82% along c, a contrast of 10 points by the unrounded values.", "The absorption of a small sphere of it in water has no strong, clear peak between 0.5 and 5 eV, but rises to 87 μm² per μm³ by 5 eV. The sphere's plasmon needs ε₁ near −3.5 and a small ε₂.", "The remaining notes are on the crystal's structure and ground state.", "Another structure of this formula, one built by analogy with a form of Ca₅Ga₃, in space group I4/mcm, lies 37 meV per atom below the crystal."]}, "run_times": {"this_property": ["r²SCAN single point with independent-particle optics (8 atoms, 384 k-points, 192-point k-mesh for the optics, 92 bands, k·p interpolation between the k-points): 2.0 min on 4 vCPUs (Intel Xeon)."]}}